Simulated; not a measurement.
{"formula": "Mn12P7", "space_group": "P-6", "property": "relaxed structure and formation energy", "method": {"name": "r²SCAN", "program": "dft", "known_error": "On magnetic metals in our tests, it missed measured formation enthalpies by 0.08 eV per atom and volumes by 2% on average. Its competing phases and elements may have used any of our builds. Put on one zero, their energies agreed within 0.13 meV per atom in nine of ten, but about one magnetic run in fifty ended in another state."}, "notes": ["A learned potential took the relaxation's first steps, and DFT finished it. No distortion of lower symmetry was looked for, except any that an order of spins or orbitals brings, so the crystal may be unstable against one.", "The hull is built from a list of measured and predicted phases of these elements, in the same method. Most of those were relaxed by a learned potential and then loosely by DFT, which in a few left the potential's cell as it was.", "In our tests the cohesive energies of 22 transition metals missed by 0.4 eV per atom on average, and a compound carries its elements' errors in proportion.", "The states at the Fermi level are averaged over about 0.1 eV.", "A label such as Mn1 counts that element's sites, in the structure's order.", "The formation energy is relative to antiferromagnetic δ-Mn (lower in r²SCAN than its usual form) and black P (measured enthalpies usually start from red P or else from white P, which lies higher).", "Our list of phases has no other structure of this formula, so none was compared.", "r²SCAN can give a metal moments that are too large, or that the real one lacks, and can choose the wrong order.", "r²SCAN's large moments on Mn made several metals' volumes over 5% too large in our tests."], "caution": "Some of these results are doubtful; see the notes after them.", "values": {"formation_energy_eV_per_atom": -0.539, "energy_above_hull_meV_per_atom": 16, "cohesive_energy_eV_per_atom": 3.83, "band_gap_eV": 0.0, "states_at_fermi_level_per_eV_per_atom": 0.45, "unenhanced_sommerfeld_coefficient_mJ_per_K2_per_mol_of_atoms": 1.06, "density_g_per_cm3": 6.32, "volume_Å3_per_atom": 12.11, "magnetic_order": "antiferromagnetic", "kind_of_order_is_decided_in_this_method": false, "net_moment_μB_per_formula_unit": 0.0, "dimensions_of_bonding": 3, "is_polar": false, "nearest_neighbours_Å": {"Mn–P": 2.28}, "neighbours": {"Mn1": "4 P (2 at 2.28 and 2 at 2.29 Å) and 8 Mn at 2.67 to 2.94 Å [MnP₄ tetrahedron, angles 92 to 119°]", "Mn2": "5 P (3 at 2.38 and 2 at 2.39 Å) and 8 Mn at 2.83 to 2.94 Å", "Mn3": "5 P (2 at 2.43 and 3 at 2.50 Å) and 6 Mn (2 at 2.67, 2 at 2.68 and 2 at 2.85 Å)", "Mn4": "5 P (2 at 2.35, 1 at 2.40 and 2 at 2.43 Å) and 6 Mn (2 at 2.69, 2 at 2.77 and 2 at 2.83 Å)", "P1": "9 Mn (3 at 2.28 and 6 at 2.50 Å)", "P2 and P3": "8 Mn at 2.28 to 2.50 Å"}, "lowest_mixture_of_other_formulas": [{"formula": "Mn2P", "space_group": "Pnma", "share_of_atoms": 0.789, "formation_energy_eV_per_atom": -0.553, "structure_is_by_analogy": true}, {"formula": "MnP", "space_group": "Pnma", "share_of_atoms": 0.21, "formation_energy_eV_per_atom": -0.558, "structure_is_from": "the Materials Project"}], "energy_above_that_mixture_meV_per_atom": 16}, "structure": {"cell": {"a": 8.977, "c": 3.298}, "sites": [["Mn", "3j", 0.0092, 0.258, 0], ["Mn", "3j", 0.133, 0.6294, 0], ["Mn", "3k", 0.2139, 0.205, 0.5], ["Mn", "3k", 0.5219, 0.1348, 0.5], ["P", "1a", 0, 0, 0], ["P", "3j", 0.4397, 0.2796, 0], ["P", "3k", 0.1594, 0.452, 0.5]], "relaxed_in": "r²SCAN", "before_relaxation": {"source": "a guess, made by putting other elements into another crystal's structure, and relaxing or resizing it with learned potentials", "space_group": "P-6", "cell": {"a": 9, "c": 3.267}, "sites": [["Mn", "3j", 0.0112, 0.2623, 0], ["Mn", "3j", 0.1334, 0.627, 0], ["Mn", "3k", 0.2062, 0.205, 0.5], ["Mn", "3k", 0.5181, 0.1302, 0.5], ["P", "1a", 0, 0, 0], ["P", "3j", 0.4353, 0.2776, 0], ["P", "3k", 0.1612, 0.4499, 0.5]]}}, "notes_on_the_results": {"notes": ["Through its 4 P, Mn1 shares edges with 8 Mn, and corners with 13 Mn (Mn–P–Mn 92 to 142°). Through their 5 P, Mn2 and Mn4 each share edges with 10 Mn, and corners with 15 Mn (Mn–P–Mn 118 to 146°). Through its 5 P, Mn3 shares edges with 12 Mn, and corners with 13 Mn (Mn–P–Mn 118 to 146°).", "The Mn₂P in the mixture lies 18 meV per atom below a measured form, which is in space group P-62m (COD 1539073).", "The relaxed crystal is itself among the listed phases, one built by analogy with a form of Cr₁₂P₇.", "The magnetic order is undecided, since the lowest states are too close to rank with confidence.", "In its magnetic order, a distortion strains the crystal by up to 0.3% and shifts atoms by up to 0.04 Å, which is averaged out in the structure that is given."]}, "run_times": {"relaxation_and_ground_state": ["The learned potential PET-OMat, first guess at the structure, which DFT may not use (19 atoms): 9 s on 4 vCPUs (AMD EPYC).", "r²SCAN single point (19 atoms, 63 k-points, spin-polarised): 30 s on 4 vCPUs (AMD EPYC).", "r²SCAN single point, 28 runs (spin-polarised): from 12 s (19 atoms, 300 k-points, light settings) to 1.7 min (38 atoms, 216 k-points, light settings) on 16 vCPUs (AMD EPYC), summing to 16 min.", "r²SCAN relaxation, 7 runs (spin-polarised): from 15 s (19 atoms, 176 k-points, 2 steps) to 2.2 min (38 atoms, 96 k-points, 6 steps) on 16 vCPUs (AMD EPYC), summing to 5.8 min.", "r²SCAN single point with band energies (38 atoms, 270 k-points, bands at 156 k-points, spin-polarised): 4.9 min on 16 vCPUs (AMD EPYC).", "Together these used 7.1 vCPU-hours."]}}